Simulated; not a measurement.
{"formula": "Tb3Zn11", "space_group": "Immm", "property": "Bader charges", "method": {"name": "r²SCAN, with Bader's analysis of the density", "program": "our DFT code", "known_error": "In our tests on ten compounds of lanthanides with 4f in the core, our DFT code's charge on the lanthanide was 0.03 to 0.08 e higher than VASP's, and no other element's differed by more."}, "notes": ["Sites are numbered by element in the order of the structure's list, and are given only where an element's atoms differ by 0.05 e or more.", "A Bader charge is not an oxidation state: in a salt it's usually smaller, and in an alloy it also counts how the atoms share the space.", "Our own script averages the atoms' charges, and gives any maximum of the density on a bond between two like atoms of a non-metal or metalloid to those atoms.", "Electrons between the atoms, as in an electride, count as an atom's unless the density has a maximum there.", "The remaining notes are on the crystal's structure and ground state.", "Tb is calculated as trivalent, with its 4f electrons held in the core, so their moment and levels are left out. Its PAW file is pslibrary's, regenerated with an added f projector that was set by agreement with VASP."], "values": {"mean_charges_e": {"Tb": 1.49, "Zn": -0.41}, "charges_of_unlike_sites_e": {"Tb1": 1.53, "Tb2": 1.48, "Zn1": -0.25, "Zn2": -0.21, "Zn3": -0.43, "Zn4": -0.52}, "mean_basin_volumes_Å3": {"Tb": 17.6, "Zn": 17.4}}, "structure": {"cell": {"a": 4.347, "b": 8.73, "c": 12.862}, "sites": [["Tb", "2a", 0, 0, 0], ["Tb", "4i", 0, 0, 0.2933], ["Zn", "2d", 0.5, 0, 0.5], ["Zn", "4h", 0, 0.1814, 0.5], ["Zn", "8l", 0, 0.2827, 0.1397], ["Zn", "8l", 0, 0.3597, 0.3436]], "relaxed_in": "r²SCAN", "starting_structure": "a calculated one from the Materials Project"}, "ground_state": {"method": "r²SCAN", "program": "our DFT code", "energy_above_hull_meV_per_atom": 0, "magnetic_order_without_4f_moments": "none"}, "run_times": {"this_property": ["Our DFT code, r²SCAN single point with Bader charges (14 atoms, 400 k-points): 17 s on 16 vCPUs (AMD EPYC)."]}}